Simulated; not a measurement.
{"formula": "Mo4Co3", "space_group": "P6/mmm", "property": "optical response and colour of a metal", "method": {"name": "r²SCAN", "program": "dft", "known_error": "In our tests on 21 metals, its reflectance near 633 nm missed the measured one by 4 percentage points in the median, but by 19 to 28 in copper, TiN and AuAl₂, and in an earlier test by 38 in VN."}, "notes": ["The spectrum is that of independent particles, without local fields or spin–orbit coupling. The free electrons' damping isn't calculated, but taken as 0.1 eV. The transitions between bands are smeared by 0.1 eV, and their lifetimes, which would smooth peaks and dips, are left out.", "A reflectance is a flat surface's at normal incidence, and the colour is that of its mirror reflection in daylight. They and ε are means over polarisations. The film is free-standing and has that mean ε, and the sunlight is AM1.5G. The sphere is far smaller than the wavelength, and a value for a range is a mean over photon energy.", "These are the figures of the magnetic order that is given, and can change much with that order. The plasma energy and colour can be far off if the moments are false.", "The lowest plasmon is taken as the first energy at which ε₁ rises through zero with an ε₂ under 2, or under 5 if that zero is sharp. The strongest peak of energy loss can lie far higher. Over 8 eV ε₁ often grazes zero, so the plasmon can be many eV wide, and another zero could have counted. Its energy hasn't been tested against measurement.", "The remaining notes are on the crystal's structure and ground state.", "r²SCAN puts the magnetic metals Cr, Fe and Co too low in energy beside many of their compounds, so one that has been made can seem unstable, most of all where that element is among its competing phases.", "r²SCAN can give a metal moments that are too large, or that the real one lacks, and can choose the wrong order."], "structure": {"cell": {"a": 4.731, "c": 4.858}, "sites": [["Mo", "2c", "1/3", "2/3", 0], ["Mo", "2e", 0, 0, 0.2428], ["Co", "3g", 0.5, 0, 0.5]], "relaxed_in": "r²SCAN", "starting_structure": "a calculated one from the Alexandria database"}, "values": {"unscreened_plasma_energy_of_free_electrons_eV": 4.51, "least_unscreened_plasma_energy_over_polarisations_eV": 4.09, "polarisation_of_plasmon_and_onset": "along c", "lowest_plasmon_eV": 10.68, "interband_onset_eV": null, "reflectance_percent": {"450 nm": 59, "550 nm": 63, "633 nm": 67, "650 nm": 67}, "permittivity_at_633_nm": {"ε1": -9.2, "ε2": 33}, "interband_ε2": {"0.5 eV": 166, "0.75 eV": 107, "1 eV": 71, "1.25 eV": 53, "1.5 eV": 42, "2 eV": 32, "3 eV": 24, "5 eV": 13}, "plasmonic_quality_−ε1/ε2_at_633_nm": 0.28, "colour_CIELAB": {"L*": 84, "a*": 1, "b*": 4, "C*": 4}, "sunlight_absorbed_by_an_opaque_piece_percent": 31, "daylight_through_a_10_nm_film_percent": 14, "width_of_hyperbolic_range_eV": 0.0, "absorption_of_a_small_sphere_in_water_um2_per_um3": {"400 to 700 nm": 10, "700 to 1350 nm": 2.8}, "mean_interband_ε2_from_800_to_2500_nm": 81}, "ground_state": {"method": "r²SCAN", "program": "dft", "energy_above_hull_meV_per_atom": 121, "magnetic_order": "ferromagnetic"}, "notes_on_the_results": {"notes": ["The free electrons' plasma energy is 4.51 eV (4.1 across c and 5.2 along c). The plasmon is given for light polarised along c, where the crystal conducts best. With the transitions between bands, the lowest plasmon lies at 10.68 eV, where that polarisation's ε₁ rises through zero and ε₂, with the free electrons' part, is 1.5.", "For light polarised along c, the ε₂ of the transitions between bands is already over 1 at 0.3 eV, the lowest energy that is looked at, so no onset is given. A clear window, in which it stays under 1 just above the plasmon, is looked for only where the plasmon lies under 5 eV.", "The absorption of a small sphere of it in water has no strong, clear peak between 0.5 and 5 eV, but rises to 36 μm² per μm³ by 5 eV. The sphere's plasmon needs ε₁ near −3.5 and a small ε₂."]}, "run_times": {"this_property": ["r²SCAN single point with independent-particle optics (7 atoms, 1,210 k-points, 123 bands, k·p interpolation between the k-points, spin-polarised): 2.9 min on 4 vCPUs (AMD EPYC)."]}}